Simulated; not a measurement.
{"material": "amorphous Ge₀.₈Si₀.₂O₂ on 4H-SiC", "family": "amorphous insulators on GaN and silicon carbide", "design": {"channel": "4H-SiC", "host": "Ge", "guest": "Si", "share": 0.2, "nitrogen": 0}, "what": "one periodic stack of amorphous Ge₀.₈Si₀.₂O₂ and 4H-SiC(0001), with two interfaces", "formula": "C120Ge28H24O82Si127", "method": "Quenched from the melt with the learned potential PET-MAD, and partly relaxed in r²SCAN with the channel's inner planes held. The barriers use this stack's line-up, HSE06 edges for the channel, and dielectric-dependent PBE0 edges for the vibrating glass. The channel is two mirrored halves, whose backs are capped with hydrogen and face each other across a gap.", "check_against_measurements": {"summary": "Barriers for holes were compared with 18 photoemission values from three groups, mostly of simple oxides on GaN. A change of insulator within one group's values was 0.63 eV off, against 1.03 eV for predicting no change, but among the metal oxides alone it was hardly better than predicting no change. Barriers for electrons failed the same check (1.6 eV off, no better than no change), and oxynitrides, the interface's own dipole and the other properties are unchecked.", "properties": {"barrier for holes": {"bar": "missed, with an error in a change of 0.63 eV, where 0.5 was allowed and predicting no change gives 1.03", "least_change_taken_as_resolved": "0.65 eV"}}, "failed": {"barrier for electrons": "an error in a change of 1.63 eV, against a bar of 0.50 and 1.60 for predicting no change"}}, "known_limit": "Against 12 measured cases on GaN and SiC, ten of this method's conduction edges were within about 0.8 eV, as often high as low. MgO's was about 3 eV too low, and that of an oxide of Al and Ti 1.5 eV too high. So a change in the barrier for electrons between insulators was no better than predicting none.", "caveats": ["By our own rule, a cell is partly crystallised if its cations' strongest Bragg peak is over half a perfect crystal's. Glassy ones have 0.15 to 0.4 of it, and some lie between.", "The hybrid's gaps of these glasses can miss those of real films by about 2 eV either way. Silica's is 9.9 eV against a measured 8.9 (Afanas'ev and Stesmans, 2000), and MgO's barriers on GaN are 2.3 eV for holes and 0.1 for electrons, against a measured 1.2 and 2.8 (Supardan and colleagues, 2019)."], "quench_ps": 13.8, "partly_crystallised": false, "strongest_bragg_peak_of_the_cations": 0.182, "barriers_ev": {"electrons": 0.843, "holes": 3.158}, "r2scan_gap_at_one_k_point_ev": 2.799, "largest_force_left_ev_angstrom": 0.121, "structure_from_learned_potential": {"lattice_angstrom": [[9.228, 5.328, 0.0], [-9.228, 5.328, 0.0], [0.0, 0.0, 46.987]], "sites_fractional": [["Si", 0.9992, 0.4997, 0.5821], ["Si", 0.1642, 0.8291, 0.5817], ["Si", 0.0007, 0.0028, 0.5826], ["Si", 0.1677, 0.3323, 0.5825], ["Si", 0.3331, 0.6687, 0.5818], ["Si", 0.3286, 0.1634, 0.581], ["Si", 0.4989, 0.5011, 0.5879], ["Si", 0.6687, 0.8368, 0.5833], ["Si", 0.4938, 0.0007, 0.5834], ["Si", 0.6629, 0.3318, 0.584], ["Si", 0.8351, 0.6664, 0.5837], ["Si", 0.8324, 0.1673, 0.5844], ["C", 0.1654, 0.6652, 0.5684], ["C", 0.3288, 0.9971, 0.5688], ["C", 0.1652, 0.1666, 0.5679], ["C", 0.3352, 0.501, 0.5709], ["C", 0.5012, 0.8364, 0.57], ["C", 0.4973, 0.3346, 0.5712], ["C", 0.6658, 0.6657, 0.572], ["C", 0.8341, 0.0023, 0.5699], ["C", 0.6649, 0.1659, 0.5707], ["C", 0.8306, 0.4984, 0.5698], ["C", 0.9989, 0.8338, 0.5699], ["C", 0.9996, 0.3327, 0.5704], ["Si", 0.1664, 0.6663, 0.5289], ["Si", 0.3325, 0.9993, 0.5291], ["Si", 0.1662, 0.1666, 0.5288], ["Si", 0.3343, 0.4999, 0.5302], ["Si", 0.5006, 0.8343, 0.5298], ["Si", 0.4998, 0.3346, 0.5303], ["Si", 0.6659, 0.6657, 0.5306], ["Si", 0.8335, 0.0007, 0.5298], ["Si", 0.6665, 0.1665, 0.5301], ["Si", 0.8324, 0.4996, 0.5298], ["Si", 0.9997, 0.8335, 0.5296], ["Si", 0.9997, 0.3329, 0.5299], ["C", 0.1667, 0.5, 0.5164], ["C", 0.3333, 0.8333, 0.5164], ["C", 0.1667, 1.0, 0.5164], ["C", 0.3333, 0.3333, 0.5164], ["C", 0.5, 0.6667, 0.5164], ["C", 0.5, 0.1667, 0.5164], ["C", 0.6667, 0.5, 0.5164], ["C", 0.8333, 0.8333, 0.5164], ["C", 0.6667, 1.0, 0.5164], ["C", 0.8333, 0.3333, 0.5164], ["C", 0.0, 0.6667, 0.5164], ["C", 0.0, 0.1667, 0.5164], ["Si", 0.1667, 0.5, 0.4761], ["Si", 0.3333, 0.8333, 0.4761], ["Si", 0.1667, 1.0, 0.4761], ["Si", 0.3333, 0.3333, 0.4761], ["Si", 0.5, 0.6667, 0.4761], ["Si", 0.5, 0.1667, 0.4761], ["Si", 0.6667, 0.5, 0.4761], ["Si", 0.8333, 0.8333, 0.4761], ["Si", 0.6667, 1.0, 0.4761], ["Si", 0.8333, 0.3333, 0.4761], ["Si", 0.0, 0.6667, 0.4761], ["Si", 0.0, 0.1667, 0.4761], ["C", 0.1667, 0.6667, 0.4626], ["C", 0.3333, 0.0, 0.4626], ["C", 0.1667, 0.1667, 0.4626], ["C", 0.3333, 0.5, 0.4626], ["C", 0.5, 0.8333, 0.4626], ["C", 0.5, 0.3333, 0.4626], ["C", 0.6667, 0.6667, 0.4626], ["C", 0.8333, 0.0, 0.4626], ["C", 0.6667, 0.1667, 0.4626], ["C", 0.8333, 0.5, 0.4626], ["C", 0.0, 0.8333, 0.4626], ["C", 0.0, 0.3333, 0.4626], ["Si", 0.1667, 0.6667, 0.4225], ["Si", 0.3333, 0.0, 0.4225], ["Si", 0.1667, 0.1667, 0.4225], ["Si", 0.3333, 0.5, 0.4225], ["Si", 0.5, 0.8333, 0.4225], ["Si", 0.5, 0.3333, 0.4225], ["Si", 0.6667, 0.6667, 0.4225], ["Si", 0.8333, 0.0, 0.4225], ["Si", 0.6667, 0.1667, 0.4225], ["Si", 0.8333, 0.5, 0.4225], ["Si", 0.0, 0.8333, 0.4225], ["Si", 0.0, 0.3333, 0.4225], ["C", 1.0, 0.5, 0.4092], ["C", 0.1667, 0.8333, 0.4092], ["C", 0.0, 0.0, 0.4092], ["C", 0.1667, 0.3333, 0.4092], ["C", 0.3333, 0.6667, 0.4092], ["C", 0.3333, 0.1667, 0.4092], ["C", 0.5, 0.5, 0.4092], ["C", 0.6667, 0.8333, 0.4092], ["C", 0.5, 1.0, 0.4092], ["C", 0.6667, 0.3333, 0.4092], ["C", 0.8333, 0.6667, 0.4092], ["C", 0.8333, 0.1667, 0.4092], ["Si", 1.0, 0.5, 0.3689], ["Si", 0.1667, 0.8333, 0.3689], ["Si", 0.0, 0.0, 0.3689], ["Si", 0.1667, 0.3333, 0.3689], ["Si", 0.3333, 0.6667, 0.3689], ["Si", 0.3333, 0.1667, 0.3689], ["Si", 0.5, 0.5, 0.3689], ["Si", 0.6667, 0.8333, 0.3689], ["Si", 0.5, 1.0, 0.3689], ["Si", 0.6667, 0.3333, 0.3689], ["Si", 0.8333, 0.6667, 0.3689], ["Si", 0.8333, 0.1667, 0.3689], ["C", 0.1667, 0.6667, 0.3555], ["C", 0.3333, 0.0, 0.3555], ["C", 0.1667, 0.1667, 0.3555], ["C", 0.3333, 0.5, 0.3555], ["C", 0.5, 0.8333, 0.3555], ["C", 0.5, 0.3333, 0.3555], ["C", 0.6667, 0.6667, 0.3555], ["C", 0.8333, 0.0, 0.3555], ["C", 0.6667, 0.1667, 0.3555], ["C", 0.8333, 0.5, 0.3555], ["C", 0.0, 0.8333, 0.3555], ["C", 0.0, 0.3333, 0.3555], ["H", 0.1667, 0.6667, 0.3327], ["H", 0.3333, 0.0, 0.3327], ["H", 0.1667, 0.1667, 0.3327], ["H", 0.3333, 0.5, 0.3327], ["H", 0.5, 0.8333, 0.3327], ["H", 0.5, 0.3333, 0.3327], ["H", 0.6667, 0.6667, 0.3327], ["H", 0.8333, 0.0, 0.3327], ["H", 0.6667, 0.1667, 0.3327], ["H", 0.8333, 0.5, 0.3327], ["H", 0.0, 0.8333, 0.3327], ["H", 0.0, 0.3333, 0.3327], ["Si", 0.0035, 0.5056, 0.0003], ["Si", 0.1698, 0.8349, 0.9999], ["Si", 0.9979, 0.0009, 0.9985], ["Si", 0.1758, 0.3431, 0.9989], ["Si", 0.337, 0.6699, 0.001], ["Si", 0.3344, 0.1693, 0.0006], ["Si", 0.503, 0.5048, 0.0013], ["Si", 0.6698, 0.8406, 0.9999], ["Si", 0.5022, 0.0062, 0.9996], ["Si", 0.6657, 0.3347, 0.0009], ["Si", 0.8317, 0.6672, 0.9999], ["Si", 0.8415, 0.1769, 0.9992], ["C", 0.1697, 0.67, 0.0138], ["C", 0.3342, 0.002, 0.0135], ["C", 0.1662, 0.1693, 0.0115], ["C", 0.3371, 0.5046, 0.0146], ["C", 0.5024, 0.8392, 0.0127], ["C", 0.5004, 0.3364, 0.0142], ["C", 0.6693, 0.6726, 0.0136], ["C", 0.8363, 0.0064, 0.013], ["C", 0.6709, 0.17, 0.0132], ["C", 0.8337, 0.5015, 0.0131], ["C", 0.0012, 0.8353, 0.0123], ["C", 0.007, 0.3403, 0.0128], ["Si", 0.1671, 0.6671, 0.0538], ["Si", 0.3334, 0.0001, 0.0536], ["Si", 0.1663, 0.167, 0.0529], ["Si", 0.3335, 0.5004, 0.0541], ["Si", 0.5005, 0.8346, 0.0534], ["Si", 0.4999, 0.3337, 0.0539], ["Si", 0.6672, 0.6678, 0.0537], ["Si", 0.8339, 0.0013, 0.0533], ["Si", 0.6676, 0.1669, 0.0535], ["Si", 0.8332, 0.5001, 0.0535], ["Si", 0.0002, 0.8338, 0.0531], ["Si", 0.0014, 0.3345, 0.0533], ["C", 0.1667, 0.5, 0.0669], ["C", 0.3333, 0.8333, 0.0669], ["C", 0.1667, 1.0, 0.0669], ["C", 0.3333, 0.3333, 0.0669], ["C", 0.5, 0.6667, 0.0669], ["C", 0.5, 0.1667, 0.0669], ["C", 0.6667, 0.5, 0.0669], ["C", 0.8333, 0.8333, 0.0669], ["C", 0.6667, 1.0, 0.0669], ["C", 0.8333, 0.3333, 0.0669], ["C", 0.0, 0.6667, 0.0669], ["C", 0.0, 0.1667, 0.0669], ["Si", 0.1667, 0.5, 0.1072], ["Si", 0.3333, 0.8333, 0.1072], ["Si", 0.1667, 1.0, 0.1072], ["Si", 0.3333, 0.3333, 0.1072], ["Si", 0.5, 0.6667, 0.1072], ["Si", 0.5, 0.1667, 0.1072], ["Si", 0.6667, 0.5, 0.1072], ["Si", 0.8333, 0.8333, 0.1072], ["Si", 0.6667, 1.0, 0.1072], ["Si", 0.8333, 0.3333, 0.1072], ["Si", 0.0, 0.6667, 0.1072], ["Si", 0.0, 0.1667, 0.1072], ["C", 0.1667, 0.6667, 0.1206], ["C", 0.3333, 0.0, 0.1206], ["C", 0.1667, 0.1667, 0.1206], ["C", 0.3333, 0.5, 0.1206], ["C", 0.5, 0.8333, 0.1206], ["C", 0.5, 0.3333, 0.1206], ["C", 0.6667, 0.6667, 0.1206], ["C", 0.8333, 0.0, 0.1206], ["C", 0.6667, 0.1667, 0.1206], ["C", 0.8333, 0.5, 0.1206], ["C", 0.0, 0.8333, 0.1206], ["C", 0.0, 0.3333, 0.1206], ["Si", 0.1667, 0.6667, 0.1608], ["Si", 0.3333, 0.0, 0.1608], ["Si", 0.1667, 0.1667, 0.1608], ["Si", 0.3333, 0.5, 0.1608], ["Si", 0.5, 0.8333, 0.1608], ["Si", 0.5, 0.3333, 0.1608], ["Si", 0.6667, 0.6667, 0.1608], ["Si", 0.8333, 0.0, 0.1608], ["Si", 0.6667, 0.1667, 0.1608], ["Si", 0.8333, 0.5, 0.1608], ["Si", 0.0, 0.8333, 0.1608], ["Si", 0.0, 0.3333, 0.1608], ["C", 1.0, 0.5, 0.174], ["C", 0.1667, 0.8333, 0.174], ["C", 0.0, 0.0, 0.174], ["C", 0.1667, 0.3333, 0.174], ["C", 0.3333, 0.6667, 0.174], ["C", 0.3333, 0.1667, 0.174], ["C", 0.5, 0.5, 0.174], ["C", 0.6667, 0.8333, 0.174], ["C", 0.5, 1.0, 0.174], ["C", 0.6667, 0.3333, 0.174], ["C", 0.8333, 0.6667, 0.174], ["C", 0.8333, 0.1667, 0.174], ["Si", 1.0, 0.5, 0.2143], ["Si", 0.1667, 0.8333, 0.2143], ["Si", 0.0, 0.0, 0.2143], ["Si", 0.1667, 0.3333, 0.2143], ["Si", 0.3333, 0.6667, 0.2143], ["Si", 0.3333, 0.1667, 0.2143], ["Si", 0.5, 0.5, 0.2143], ["Si", 0.6667, 0.8333, 0.2143], ["Si", 0.5, 1.0, 0.2143], ["Si", 0.6667, 0.3333, 0.2143], ["Si", 0.8333, 0.6667, 0.2143], ["Si", 0.8333, 0.1667, 0.2143], ["C", 0.1667, 0.6667, 0.2278], ["C", 0.3333, 0.0, 0.2278], ["C", 0.1667, 0.1667, 0.2278], ["C", 0.3333, 0.5, 0.2278], ["C", 0.5, 0.8333, 0.2278], ["C", 0.5, 0.3333, 0.2278], ["C", 0.6667, 0.6667, 0.2278], ["C", 0.8333, 0.0, 0.2278], ["C", 0.6667, 0.1667, 0.2278], ["C", 0.8333, 0.5, 0.2278], ["C", 0.0, 0.8333, 0.2278], ["C", 0.0, 0.3333, 0.2278], ["H", 0.1667, 0.6667, 0.2505], ["H", 0.3333, 0.0, 0.2505], ["H", 0.1667, 0.1667, 0.2505], ["H", 0.3333, 0.5, 0.2505], ["H", 0.5, 0.8333, 0.2505], ["H", 0.5, 0.3333, 0.2505], ["H", 0.6667, 0.6667, 0.2505], ["H", 0.8333, 0.0, 0.2505], ["H", 0.6667, 0.1667, 0.2505], ["H", 0.8333, 0.5, 0.2505], ["H", 0.0, 0.8333, 0.2505], ["H", 0.0, 0.3333, 0.2505], ["O", 0.1644, 0.9246, 0.6616], ["O", 0.0738, 0.4268, 0.7749], ["Ge", 0.5361, 0.5395, 0.6622], ["O", 0.1997, 0.1845, 0.6629], ["Si", 0.8121, 0.6509, 0.9308], ["O", 0.7194, 0.994, 0.6699], ["O", 0.593, 0.2231, 0.8141], ["Ge", 0.9206, 0.2633, 0.7664], ["O", 0.6575, 0.3321, 0.6183], ["O", 0.9685, 0.9839, 0.6937], ["Si", 0.4952, 0.1736, 0.9529], ["O", 0.6101, 0.4312, 0.6712], ["O", 0.7146, 0.4957, 0.7818], ["O", 0.1208, 0.4619, 0.7125], ["Ge", 0.2645, 0.2284, 0.7476], ["O", 0.7801, 0.3011, 0.7624], ["O", 0.3808, 0.6407, 0.7853], ["O", 0.4416, 0.1398, 0.6639], ["O", 0.0053, 0.5162, 0.9655], ["Ge", 0.9934, 0.1533, 0.7049], ["Ge", 0.0032, 0.9169, 0.7771], ["O", 0.7701, 0.1365, 0.8602], ["O", 0.9129, 0.1627, 0.7361], ["O", 0.7852, 0.2869, 0.9191], ["Ge", 0.434, 0.1258, 0.8337], ["O", 0.4211, 0.5581, 0.9149], ["Ge", 0.7249, 0.952, 0.792], ["O", 0.2135, 0.4009, 0.8239], ["O", 0.7452, 0.2702, 0.6687], ["Ge", 0.8187, 0.1706, 0.6558], ["O", 0.1746, 0.8253, 0.9648], ["O", 0.3344, 0.6792, 0.6159], ["O", 0.8316, 0.8714, 0.7881], ["O", 0.1344, 0.107, 0.7719], ["Ge", 0.3055, 0.5017, 0.7164], ["O", 0.2453, 0.8341, 0.7615], ["O", 0.5433, 0.8197, 0.8785], ["Ge", 0.4319, 0.6293, 0.8802], ["O", 0.87, 0.3975, 0.8204], ["O", 0.8369, 0.1724, 0.6191], ["Ge", 0.6637, 0.3362, 0.9058], ["O", 0.2488, 0.5505, 0.871], ["O", 0.5006, 0.5118, 0.9665], ["O", 0.9591, 0.4538, 0.8736], ["Ge", 0.8228, 0.927, 0.9419], ["O", 0.7146, 0.7019, 0.6662], ["Ge", 0.3368, 0.9786, 0.6451], ["O", 0.3507, 0.168, 0.9659], ["O", 0.9804, 0.2439, 0.6749], ["Si", 0.3465, 0.7041, 0.6494], ["O", 0.4704, 0.0083, 0.6174], ["Si", 0.1584, 0.8477, 0.7346], ["O", 0.3673, 0.851, 0.6622], ["Ge", 0.1573, 0.0402, 0.6881], ["O", 0.0199, 0.0259, 0.6175], ["O", 0.6013, 0.8784, 0.7636], ["O", 0.353, 0.2259, 0.8462], ["Si", 0.886, 0.2254, 0.9302], ["O", 0.338, 0.9918, 0.8089], ["O", 0.8361, 0.0614, 0.9192], ["Ge", 0.8134, 0.3186, 0.8542], ["O", 0.4907, 0.7016, 0.6595], ["O", 0.6839, 0.8566, 0.6174], ["O", 0.6399, 0.3151, 0.9664], ["Ge", 0.1045, 0.4866, 0.8946], ["O", 0.615, 0.902, 0.8223], ["O", 0.3016, 0.1453, 0.6158], ["O", 0.452, 0.2881, 0.7501], ["O", 0.8572, 0.6712, 0.6186], ["Ge", 0.5438, 0.4559, 0.7697], ["O", 0.205, 0.5735, 0.6632], ["Ge", 0.3596, 0.524, 0.9496], ["O", 0.4385, 0.3995, 0.8], ["O", 0.1797, 0.6631, 0.8144], ["O", 0.1745, 0.3107, 0.617], ["O", 0.1807, 0.2058, 0.7133], ["O", 0.0482, 0.8324, 0.8038], ["O", 0.047, 0.3331, 0.9168], ["O", 0.3411, 0.6641, 0.966], ["Ge", 0.9981, 0.6552, 0.6344], ["O", 0.002, 0.5105, 0.6167], ["Ge", 0.2101, 0.5268, 0.7999], ["O", 0.4985, 0.1971, 0.919], ["Ge", 0.2051, 0.822, 0.7983], ["O", 0.4853, 0.5364, 0.8564], ["O", 0.2415, 0.0076, 0.7185], ["Ge", 0.0977, 0.5836, 0.6904], ["O", 0.1903, 0.6358, 0.9182], ["O", 0.4049, 0.6833, 0.728], ["O", 0.9641, 0.5943, 0.6693], ["O", 0.1602, 0.8103, 0.6172], ["Ge", 0.6053, 0.2881, 0.654], ["Ge", 0.6798, 0.8337, 0.6539], ["O", 0.5008, 0.0312, 0.9647], ["O", 0.0042, 0.8294, 0.7454], ["Ge", 0.0928, 0.6701, 0.9434], ["Si", 0.4894, 0.7063, 0.7584], ["O", 0.396, 0.4683, 0.6888], ["O", 0.9799, 0.9903, 0.9636], ["O", 0.8535, 0.136, 0.7941], ["O", 0.4703, 0.0267, 0.8595], ["O", 0.6879, 0.5016, 0.9172], ["O", 0.6685, 0.3354, 0.8688], ["O", 0.7921, 0.7839, 0.9197], ["O", 0.8189, 0.6565, 0.9654], ["O", 0.4981, 0.5036, 0.6231], ["Ge", 0.6006, 0.972, 0.8551], ["Ge", 0.371, 0.3924, 0.8334], ["O", 0.2042, 0.3669, 0.9641], ["O", 0.8637, 0.1988, 0.9647], ["O", 0.2895, 0.4069, 0.7485], ["O", 0.5806, 0.6203, 0.7551], ["Si", 0.169, 0.1658, 0.63], ["Ge", 0.7361, 0.3548, 0.7943], ["O", 0.6733, 0.8537, 0.9652], ["O", 0.1396, 0.7294, 0.7117], ["O", 0.9694, 0.68, 0.9206]]}, "structure_after_r2scan": {"lattice_angstrom": [[9.228, 5.328, 0.0], [-9.228, 5.328, 0.0], [0.0, 0.0, 46.987]], "sites_fractional": [["Si", 0.9993, 0.498, 0.5823], ["Si", 0.1653, 0.828, 0.5814], ["Si", 0.0004, 0.0004, 0.5824], ["Si", 0.1675, 0.3301, 0.5828], ["Si", 0.3328, 0.6658, 0.5818], ["Si", 0.3291, 0.1617, 0.581], ["Si", 0.4989, 0.498, 0.5876], ["Si", 0.6681, 0.8339, 0.5834], ["Si", 0.4942, 0.9983, 0.5831], ["Si", 0.6631, 0.3295, 0.584], ["Si", 0.8357, 0.665, 0.5838], ["Si", 0.8319, 0.1646, 0.5842], ["C", 0.1658, 0.6634, 0.5685], ["C", 0.3296, 0.996, 0.5687], ["C", 0.1653, 0.1651, 0.568], ["C", 0.3347, 0.4986, 0.571], ["C", 0.5007, 0.8336, 0.5701], ["C", 0.4978, 0.3323, 0.5711], ["C", 0.6661, 0.6638, 0.5721], ["C", 0.8334, 0.9997, 0.57], ["C", 0.6651, 0.1641, 0.5707], ["C", 0.8306, 0.4966, 0.57], ["C", 0.9995, 0.8323, 0.5699], ["C", 0.9996, 0.3309, 0.5707], ["Si", 0.1664, 0.666, 0.529], ["Si", 0.3324, 0.999, 0.529], ["Si", 0.1662, 0.1664, 0.5289], ["Si", 0.3342, 0.4994, 0.5302], ["Si", 0.5005, 0.8338, 0.5298], ["Si", 0.4997, 0.3341, 0.5303], ["Si", 0.6661, 0.6653, 0.5306], ["Si", 0.8334, 0.0002, 0.5298], ["Si", 0.6665, 0.1661, 0.5301], ["Si", 0.8324, 0.4992, 0.5299], ["Si", 0.9998, 0.8333, 0.5296], ["Si", 0.9998, 0.3328, 0.53], ["C", 0.1667, 0.5, 0.5164], ["C", 0.3333, 0.8333, 0.5164], ["C", 0.1667, 1.0, 0.5164], ["C", 0.3333, 0.3333, 0.5164], ["C", 0.5, 0.6667, 0.5164], ["C", 0.5, 0.1667, 0.5164], ["C", 0.6667, 0.5, 0.5164], ["C", 0.8333, 0.8333, 0.5164], ["C", 0.6667, 1.0, 0.5164], ["C", 0.8333, 0.3333, 0.5164], ["C", 0.0, 0.6667, 0.5164], ["C", 0.0, 0.1667, 0.5164], ["Si", 0.1667, 0.5, 0.4761], ["Si", 0.3333, 0.8333, 0.4761], ["Si", 0.1667, 1.0, 0.4761], ["Si", 0.3333, 0.3333, 0.4761], ["Si", 0.5, 0.6667, 0.4761], ["Si", 0.5, 0.1667, 0.4761], ["Si", 0.6667, 0.5, 0.4761], ["Si", 0.8333, 0.8333, 0.4761], ["Si", 0.6667, 1.0, 0.4761], ["Si", 0.8333, 0.3333, 0.4761], ["Si", 0.0, 0.6667, 0.4761], ["Si", 0.0, 0.1667, 0.4761], ["C", 0.1667, 0.6667, 0.4626], ["C", 0.3333, 0.0, 0.4626], ["C", 0.1667, 0.1667, 0.4626], ["C", 0.3333, 0.5, 0.4626], ["C", 0.5, 0.8333, 0.4626], ["C", 0.5, 0.3333, 0.4626], ["C", 0.6667, 0.6667, 0.4626], ["C", 0.8333, 0.0, 0.4626], ["C", 0.6667, 0.1667, 0.4626], ["C", 0.8333, 0.5, 0.4626], ["C", 0.0, 0.8333, 0.4626], ["C", 0.0, 0.3333, 0.4626], ["Si", 0.1667, 0.6667, 0.4225], ["Si", 0.3333, 0.0, 0.4225], ["Si", 0.1667, 0.1667, 0.4225], ["Si", 0.3333, 0.5, 0.4225], ["Si", 0.5, 0.8333, 0.4225], ["Si", 0.5, 0.3333, 0.4225], ["Si", 0.6667, 0.6667, 0.4225], ["Si", 0.8333, 0.0, 0.4225], ["Si", 0.6667, 0.1667, 0.4225], ["Si", 0.8333, 0.5, 0.4225], ["Si", 0.0, 0.8333, 0.4225], ["Si", 0.0, 0.3333, 0.4225], ["C", 1.0, 0.5, 0.4092], ["C", 0.1667, 0.8333, 0.4092], ["C", 0.0, 0.0, 0.4092], ["C", 0.1667, 0.3333, 0.4092], ["C", 0.3333, 0.6667, 0.4092], ["C", 0.3333, 0.1667, 0.4092], ["C", 0.5, 0.5, 0.4092], ["C", 0.6667, 0.8333, 0.4092], ["C", 0.5, 1.0, 0.4092], ["C", 0.6667, 0.3333, 0.4092], ["C", 0.8333, 0.6667, 0.4092], ["C", 0.8333, 0.1667, 0.4092], ["Si", 1.0, 0.5, 0.3689], ["Si", 0.1667, 0.8333, 0.3689], ["Si", 0.0, 0.0, 0.3689], ["Si", 0.1667, 0.3333, 0.3689], ["Si", 0.3333, 0.6667, 0.3689], ["Si", 0.3333, 0.1667, 0.3689], ["Si", 0.5, 0.5, 0.3689], ["Si", 0.6667, 0.8333, 0.3689], ["Si", 0.5, 1.0, 0.3689], ["Si", 0.6667, 0.3333, 0.3689], ["Si", 0.8333, 0.6667, 0.3689], ["Si", 0.8333, 0.1667, 0.3689], ["C", 0.1667, 0.6667, 0.3555], ["C", 0.3333, 0.0, 0.3555], ["C", 0.1667, 0.1667, 0.3555], ["C", 0.3333, 0.5, 0.3555], ["C", 0.5, 0.8333, 0.3555], ["C", 0.5, 0.3333, 0.3555], ["C", 0.6667, 0.6667, 0.3555], ["C", 0.8333, 0.0, 0.3555], ["C", 0.6667, 0.1667, 0.3555], ["C", 0.8333, 0.5, 0.3555], ["C", 0.0, 0.8333, 0.3555], ["C", 0.0, 0.3333, 0.3555], ["H", 0.1667, 0.6667, 0.3327], ["H", 0.3333, 0.0, 0.3327], ["H", 0.1667, 0.1667, 0.3327], ["H", 0.3333, 0.5, 0.3327], ["H", 0.5, 0.8333, 0.3327], ["H", 0.5, 0.3333, 0.3327], ["H", 0.6667, 0.6667, 0.3327], ["H", 0.8333, 0.0, 0.3327], ["H", 0.6667, 0.1667, 0.3327], ["H", 0.8333, 0.5, 0.3327], ["H", 0.0, 0.8333, 0.3327], ["H", 0.0, 0.3333, 0.3327], ["Si", 0.0014, 0.5026, 0.0004], ["Si", 0.1677, 0.832, 0.9997], ["Si", 0.9958, 0.9981, 0.9987], ["Si", 0.1727, 0.3393, 0.9993], ["Si", 0.3345, 0.6674, 0.001], ["Si", 0.3327, 0.1671, 0.0006], ["Si", 0.5014, 0.5025, 0.0015], ["Si", 0.6677, 0.8378, 0.0001], ["Si", 0.5003, 0.0037, 0.9997], ["Si", 0.6639, 0.3323, 0.0008], ["Si", 0.8298, 0.6643, 1.0], ["Si", 0.839, 0.1739, 0.9993], ["C", 0.1678, 0.6677, 0.0138], ["C", 0.3321, 0.9996, 0.0135], ["C", 0.1645, 0.1665, 0.0117], ["C", 0.3352, 0.5023, 0.0147], ["C", 0.5003, 0.8367, 0.0127], ["C", 0.4991, 0.3345, 0.0142], ["C", 0.668, 0.6703, 0.0136], ["C", 0.8345, 0.0042, 0.013], ["C", 0.6694, 0.1679, 0.0132], ["C", 0.8321, 0.4992, 0.0131], ["C", 0.9996, 0.8328, 0.0121], ["C", 0.0045, 0.3374, 0.0129], ["Si", 0.1669, 0.6667, 0.0537], ["Si", 0.3328, 0.9994, 0.0535], ["Si", 0.1659, 0.1664, 0.0529], ["Si", 0.3333, 0.5001, 0.054], ["Si", 0.5001, 0.8342, 0.0533], ["Si", 0.4997, 0.3335, 0.0539], ["Si", 0.667, 0.6675, 0.0536], ["Si", 0.8336, 0.0009, 0.0533], ["Si", 0.6674, 0.1665, 0.0534], ["Si", 0.8328, 0.4995, 0.0535], ["Si", 0.9999, 0.8333, 0.053], ["Si", 0.001, 0.3341, 0.0533], ["C", 0.1667, 0.5, 0.0669], ["C", 0.3333, 0.8333, 0.0669], ["C", 0.1667, 1.0, 0.0669], ["C", 0.3333, 0.3333, 0.0669], ["C", 0.5, 0.6667, 0.0669], ["C", 0.5, 0.1667, 0.0669], ["C", 0.6667, 0.5, 0.0669], ["C", 0.8333, 0.8333, 0.0669], ["C", 0.6667, 1.0, 0.0669], ["C", 0.8333, 0.3333, 0.0669], ["C", 0.0, 0.6667, 0.0669], ["C", 0.0, 0.1667, 0.0669], ["Si", 0.1667, 0.5, 0.1072], ["Si", 0.3333, 0.8333, 0.1072], ["Si", 0.1667, 1.0, 0.1072], ["Si", 0.3333, 0.3333, 0.1072], ["Si", 0.5, 0.6667, 0.1072], ["Si", 0.5, 0.1667, 0.1072], ["Si", 0.6667, 0.5, 0.1072], ["Si", 0.8333, 0.8333, 0.1072], ["Si", 0.6667, 1.0, 0.1072], ["Si", 0.8333, 0.3333, 0.1072], ["Si", 0.0, 0.6667, 0.1072], ["Si", 0.0, 0.1667, 0.1072], ["C", 0.1667, 0.6667, 0.1206], ["C", 0.3333, 0.0, 0.1206], ["C", 0.1667, 0.1667, 0.1206], ["C", 0.3333, 0.5, 0.1206], ["C", 0.5, 0.8333, 0.1206], ["C", 0.5, 0.3333, 0.1206], ["C", 0.6667, 0.6667, 0.1206], ["C", 0.8333, 0.0, 0.1206], ["C", 0.6667, 0.1667, 0.1206], ["C", 0.8333, 0.5, 0.1206], ["C", 0.0, 0.8333, 0.1206], ["C", 0.0, 0.3333, 0.1206], ["Si", 0.1667, 0.6667, 0.1608], ["Si", 0.3333, 0.0, 0.1608], ["Si", 0.1667, 0.1667, 0.1608], ["Si", 0.3333, 0.5, 0.1608], ["Si", 0.5, 0.8333, 0.1608], ["Si", 0.5, 0.3333, 0.1608], ["Si", 0.6667, 0.6667, 0.1608], ["Si", 0.8333, 0.0, 0.1608], ["Si", 0.6667, 0.1667, 0.1608], ["Si", 0.8333, 0.5, 0.1608], ["Si", 0.0, 0.8333, 0.1608], ["Si", 0.0, 0.3333, 0.1608], ["C", 1.0, 0.5, 0.174], ["C", 0.1667, 0.8333, 0.174], ["C", 0.0, 0.0, 0.174], ["C", 0.1667, 0.3333, 0.174], ["C", 0.3333, 0.6667, 0.174], ["C", 0.3333, 0.1667, 0.174], ["C", 0.5, 0.5, 0.174], ["C", 0.6667, 0.8333, 0.174], ["C", 0.5, 1.0, 0.174], ["C", 0.6667, 0.3333, 0.174], ["C", 0.8333, 0.6667, 0.174], ["C", 0.8333, 0.1667, 0.174], ["Si", 1.0, 0.5, 0.2143], ["Si", 0.1667, 0.8333, 0.2143], ["Si", 0.0, 0.0, 0.2143], ["Si", 0.1667, 0.3333, 0.2143], ["Si", 0.3333, 0.6667, 0.2143], ["Si", 0.3333, 0.1667, 0.2143], ["Si", 0.5, 0.5, 0.2143], ["Si", 0.6667, 0.8333, 0.2143], ["Si", 0.5, 1.0, 0.2143], ["Si", 0.6667, 0.3333, 0.2143], ["Si", 0.8333, 0.6667, 0.2143], ["Si", 0.8333, 0.1667, 0.2143], ["C", 0.1667, 0.6667, 0.2278], ["C", 0.3333, 0.0, 0.2278], ["C", 0.1667, 0.1667, 0.2278], ["C", 0.3333, 0.5, 0.2278], ["C", 0.5, 0.8333, 0.2278], ["C", 0.5, 0.3333, 0.2278], ["C", 0.6667, 0.6667, 0.2278], ["C", 0.8333, 0.0, 0.2278], ["C", 0.6667, 0.1667, 0.2278], ["C", 0.8333, 0.5, 0.2278], ["C", 0.0, 0.8333, 0.2278], ["C", 0.0, 0.3333, 0.2278], ["H", 0.1667, 0.6667, 0.2505], ["H", 0.3333, 0.0, 0.2505], ["H", 0.1667, 0.1667, 0.2505], ["H", 0.3333, 0.5, 0.2505], ["H", 0.5, 0.8333, 0.2505], ["H", 0.5, 0.3333, 0.2505], ["H", 0.6667, 0.6667, 0.2505], ["H", 0.8333, 0.0, 0.2505], ["H", 0.6667, 0.1667, 0.2505], ["H", 0.8333, 0.5, 0.2505], ["H", 0.0, 0.8333, 0.2505], ["H", 0.0, 0.3333, 0.2505], ["O", 0.1651, 0.9106, 0.6623], ["O", 0.0576, 0.3874, 0.7742], ["Ge", 0.5316, 0.5269, 0.6619], ["O", 0.1948, 0.17, 0.6629], ["Si", 0.8083, 0.6436, 0.9309], ["O", 0.7196, 0.9819, 0.6699], ["O", 0.5418, 0.1738, 0.8041], ["Ge", 0.9061, 0.224, 0.766], ["O", 0.6587, 0.3286, 0.6184], ["O", 0.9631, 0.9611, 0.6925], ["Si", 0.4924, 0.1694, 0.9529], ["O", 0.6027, 0.4167, 0.6715], ["O", 0.7104, 0.4584, 0.776], ["O", 0.1118, 0.4485, 0.7121], ["Ge", 0.2477, 0.207, 0.7476], ["O", 0.7588, 0.2487, 0.7612], ["O", 0.3666, 0.6215, 0.7839], ["O", 0.4392, 0.1282, 0.6636], ["O", 0.0038, 0.5111, 0.9655], ["Ge", 0.9807, 0.1267, 0.7039], ["Ge", 0.9924, 0.8939, 0.7769], ["O", 0.7746, 0.1174, 0.8609], ["O", 0.8998, 0.125, 0.7356], ["O", 0.7852, 0.2829, 0.9181], ["Ge", 0.4233, 0.0935, 0.8326], ["O", 0.407, 0.543, 0.9155], ["Ge", 0.7149, 0.9206, 0.7925], ["O", 0.2167, 0.376, 0.8211], ["O", 0.7419, 0.2588, 0.6685], ["Ge", 0.8147, 0.1587, 0.6555], ["O", 0.1718, 0.8194, 0.9645], ["O", 0.3328, 0.6717, 0.616], ["O", 0.8167, 0.8354, 0.7875], ["O", 0.1183, 0.0851, 0.7719], ["Ge", 0.2951, 0.4826, 0.7154], ["O", 0.2489, 0.838, 0.7635], ["O", 0.5359, 0.8016, 0.879], ["Ge", 0.4231, 0.6108, 0.8808], ["O", 0.832, 0.3491, 0.8192], ["O", 0.8365, 0.167, 0.619], ["Ge", 0.6599, 0.3295, 0.9054], ["O", 0.2431, 0.539, 0.8699], ["O", 0.4969, 0.5085, 0.9667], ["O", 0.9607, 0.4368, 0.8701], ["Ge", 0.8196, 0.9202, 0.9422], ["O", 0.7108, 0.6885, 0.6664], ["Ge", 0.3357, 0.9672, 0.6444], ["O", 0.3488, 0.1654, 0.9659], ["O", 0.9746, 0.227, 0.6751], ["Si", 0.3461, 0.6947, 0.6494], ["O", 0.4716, 0.0036, 0.6172], ["Si", 0.1595, 0.8381, 0.7355], ["O", 0.3703, 0.8431, 0.662], ["Ge", 0.1543, 0.0261, 0.6877], ["O", 0.0194, 0.0215, 0.6174], ["O", 0.5913, 0.8545, 0.7643], ["O", 0.3437, 0.1997, 0.8417], ["Si", 0.8824, 0.2185, 0.9303], ["O", 0.3179, 0.9143, 0.822], ["O", 0.8305, 0.0537, 0.9196], ["Ge", 0.8056, 0.2955, 0.8548], ["O", 0.4885, 0.6895, 0.6597], ["O", 0.681, 0.8502, 0.6177], ["O", 0.6371, 0.3109, 0.9663], ["Ge", 0.0992, 0.4756, 0.8938], ["O", 0.6118, 0.8777, 0.8236], ["O", 0.3019, 0.1425, 0.6159], ["O", 0.429, 0.2628, 0.7556], ["O", 0.8599, 0.6715, 0.6188], ["Ge", 0.5402, 0.4398, 0.7707], ["O", 0.205, 0.5656, 0.6637], ["Ge", 0.353, 0.5165, 0.9504], ["O", 0.4967, 0.4491, 0.8057], ["O", 0.1439, 0.6168, 0.8105], ["O", 0.1742, 0.3068, 0.6173], ["O", 0.1693, 0.1871, 0.7129], ["O", 0.0444, 0.82, 0.8043], ["O", 0.0429, 0.3244, 0.9165], ["O", 0.3358, 0.6584, 0.966], ["Ge", 0.0001, 0.655, 0.6345], ["O", 0.0031, 0.5101, 0.617], ["Ge", 0.1979, 0.4955, 0.7977], ["O", 0.4963, 0.1906, 0.919], ["Ge", 0.1899, 0.7906, 0.7992], ["O", 0.4708, 0.5019, 0.8607], ["O", 0.2368, 0.9979, 0.7194], ["Ge", 0.0975, 0.577, 0.6905], ["O", 0.1831, 0.626, 0.9172], ["O", 0.3977, 0.6642, 0.7271], ["O", 0.9681, 0.5951, 0.6697], ["O", 0.1641, 0.8102, 0.6172], ["Ge", 0.6024, 0.2774, 0.6536], ["Ge", 0.6778, 0.8209, 0.6538], ["O", 0.4982, 0.0276, 0.9648], ["O", 0.0001, 0.8084, 0.7456], ["Ge", 0.0909, 0.6636, 0.9432], ["Si", 0.4798, 0.6842, 0.7575], ["O", 0.3881, 0.4513, 0.6881], ["O", 0.977, 0.9864, 0.9637], ["O", 0.85, 0.1019, 0.7944], ["O", 0.498, 0.0403, 0.8606], ["O", 0.6839, 0.4946, 0.917], ["O", 0.6691, 0.3281, 0.8684], ["O", 0.7891, 0.7773, 0.9201], ["O", 0.8151, 0.6504, 0.9655], ["O", 0.497, 0.496, 0.6228], ["Ge", 0.6028, 0.9555, 0.856], ["Ge", 0.3755, 0.3771, 0.8332], ["O", 0.1987, 0.3602, 0.9645], ["O", 0.8598, 0.1951, 0.9647], ["O", 0.2772, 0.3874, 0.7477], ["O", 0.5693, 0.5968, 0.7539], ["Si", 0.1684, 0.1611, 0.6298], ["Ge", 0.7085, 0.3092, 0.7914], ["O", 0.6702, 0.8493, 0.9653], ["O", 0.1488, 0.7204, 0.7132], ["O", 0.9642, 0.6696, 0.9208]]}, "definitions": "The barrier for holes is the channel's valence edge less the insulator's, and that for electrons is the insulator's conduction edge less the channel's. By our own rule, the glass's valence edge passes over one filled level for every 20 anions, which in oxides usually puts it 0.2 to 0.7 eV under the highest, and with nitrogen can put it further. Its conduction edge passes over up to as many empty levels that are spread over fewer than ten atoms.", "run_times": ["r²SCAN and HSE06 on the channel's crystal (8 atoms): 8 s on 16 vCPUs (Intel Xeon).", "melt, quench and vibrations of the glass with PET-MAD, 6 runs (120 atoms): 2,340 to 3,196 s each on 4 vCPUs (AMD EPYC).", "r²SCAN relaxation of the glass in the DFT code, 6 runs (120 atoms): 107 to 389 s each on 16 vCPUs (AMD EPYC, Intel Xeon).", "levels of the glass in the DFT code, once with HSE06 and twice with dielectric-dependent PBE0, 6 runs (120 atoms): 426 to 855 s each on 16 vCPUs (AMD EPYC, Intel Xeon).", "melt and quench of the insulator on the channel with PET-MAD, 10 runs (285 atoms): 647 to 4,274 s each on 16 vCPUs (AMD EPYC, Intel Xeon).", "r²SCAN relaxation of the stack in the DFT code, 10 runs (381 atoms): 244 to 818 s each on 16 vCPUs (Intel Xeon)."]}